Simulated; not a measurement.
{"formula": "Na3YU2Te6", "space_group": "C2/m", "property": "magnetic ordering temperature, exchange couplings and magnons", "method": {"name": "r²SCAN+rVV10 fit to collinear orders' energies, with a classical Monte Carlo", "program": "The DFT code and UppASD 6.0.2", "known_error": "Our tests had too few crystals with such spins to give its error."}, "notes": ["These values belong to the calculated collinear order, which may well not be the real one, and another order would have others.", "The couplings are from the energies of collinear orders, with the relaxed crystal held. 19 runs were made, in cells of up to 24 atoms. The k-meshes have 30 to 60 points.", "The Curie–Weiss temperature is much rougher than an ordering temperature, and can have the wrong sign where couplings compete.", "With the same couplings, quantum spins S would have mean-field and Curie–Weiss temperatures (S + 1)/S times as large as these classical ones.", "The remaining notes are on the crystal's structure and ground state.", "A partly filled 5f shell has several states in r²SCAN, and a calculation can end in one that is up to 0.1 eV per atom above the lowest, with another gap and another ranking of the magnetic orders.", "The ground state's moments on uranium are the spins alone, without the orbital moments that spin–orbit coupling brings. The real moments on uranium, and their order, may be quite different, or they may vanish.", "The ground state's band edges weren't searched for again with spin–orbit coupling, so its gap with that may be too wide. The ground state's two gaps alone don't show whether spin–orbit coupling has inverted the bands.", "With spin–orbit coupling a gap in r²SCAN+rVV10 is usually too narrow, unless the bands are inverted, so it needn't be nearer the real one than the gap without.", "r²SCAN+rVV10 can choose the wrong magnetic order, or give one to a crystal that really has none."], "caution": "Some of these results are doubtful; see the notes after them.", "structure": {"cell": {"a": 7.763, "b": 13.448, "c": 7.874, "beta": 109.2}, "sites": [["Na", "2a", 0, 0, 0], ["Na", "4g", 0, 0.3316, 0], ["Y", "2d", 0, 0.5, 0.5], ["U", "4h", 0, 0.1666, 0.5], ["Te", "4i", 0.2542, 0, 0.7406], ["Te", "8j", 0.2435, 0.3369, 0.7411]], "relaxed_in": "r²SCAN+rVV10", "starting_structure": "a calculated one from the Alexandria database"}, "values": {"neel_temperature_K": null}, "ground_state": {"method": "r²SCAN+rVV10", "program": "dft", "energy_above_hull_meV_per_atom": 2, "magnetic_order": "antiferromagnetic"}, "notes_on_the_results": {"notes": ["Those differ slightly, which adds to the error of any difference between the runs, and can by itself fail a check.", "The fit is too poor for any of the figures below to be given as a value. Such a misfit comes from couplings of more than two spins, from orbitals that are filled differently in different orders, or from longer couplings than could be fitted.", "They are fitted to E = −Σ J e·e over pairs of unit vectors, so a positive J favours parallel spins. There are 7 couplings, out to 9.0 Å, which take in those of longer bonds. Of the couplings, 4 are too small to tell from none, and taken as none. The fit has no separate term for one bond within that reach, at 8.97 Å, so its coupling is either missing or taken in by others. The fit misses the energies by 1.7 meV per spin, where those energies span 23 meV per spin. The spins are U 3.0 μB, by the orders' net moments. Spin–orbit coupling is left out, and the functional describes the f moments of U badly, so what follows may be far from the truth.", "The chief couplings in meV, each with the first atom's number of such neighbours and how their spins lie: U–U +8.9 (1 at 4.48 Å, parallel), +2.2 (4 at 7.76 Å, half opposed), +1.6 (2 at 8.96 Å, opposed).", "All of one atom's couplings add up to: U +5.71 meV. In such a sum each counts as positive where it favours this order. In the model, parallel spins lie 7.6 meV per spin below this order, with the structure held.", "Cooled in UppASD, the model ends in a spiral or canted state, 7.6 meV per spin below this order. That gain is 72.6% of the cooled state's energy. In that state the U–U pairs at 7.76 Å that are opposed in this order have a mean cosine of +1.00, and the U–U pairs at 8.96 Å that are opposed in this order have a mean cosine of +1.00.", "In a classical Monte Carlo (UppASD) the cooled state orders at 38 K, against 81 K in mean field. That state isn't the collinear order that was calculated. In one direction its order has next to no stiffness, since its layers or chains are hardly coupled or since couplings cancel, and a lone layer or chain of such spins never quite orders. So the Monte Carlo's figure is only an estimate: the temperature at which the order spreads across the finite sample that was simulated, or across one of its layers. Whether and where the real crystal orders would depend on its anisotropy and on quantum fluctuations, which are left out. The Curie–Weiss temperature is +81 K for these classical spins.", "The remaining notes are on the crystal's structure and ground state.", "In r²SCAN+rVV10, a gap as narrow as this crystal's is often half the real one, or less."]}, "run_times": {"this_property": ["r²SCAN+rVV10 single point, 8 runs (24 atoms, 32 k-points, spin-polarised): 78 s to 13 min each on 16 vCPUs, summing to 27 min.", "r²SCAN+rVV10 single point, 11 runs (spin-polarised): from 2.5 min (24 atoms, 30 k-points) to 36 min (24 atoms, 32 k-points) on 16 vCPUs (Intel Xeon), summing to 2.6 h.", "UppASD, classical Heisenberg Monte Carlo temperature scan with the model's ground state (4 spins and 14 couplings per cell, supercells of some thousands of spins): 49 s on 16 vCPUs (Intel Xeon).", "Together these used 50 vCPU-hours."]}}